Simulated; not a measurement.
{"formula": "MgZr(SO4)3", "space_group": "R3c", "property": "Bader charges", "method": {"name": "r²SCAN, with Bader's analysis of the density", "program": "our DFT code", "known_error": "In our tests on over 100 crystals, our DFT code's and VASP's mean charges of an element differed by 0.01 e in the median, and by about 0.3 e at most, in perchlorates, where our DFT code's match a calculation with all the electrons."}, "notes": ["Sites are numbered by element in the order of the structure's list, and are given only where an element's atoms differ by 0.05 e or more.", "A Bader charge is not an oxidation state: in a salt it's usually smaller, and in an alloy it also counts how the atoms share the space.", "Our own script averages the atoms' charges, and gives any maximum of the density on a bond between two like atoms of a non-metal or metalloid to those atoms.", "The remaining notes are on the crystal's structure and ground state.", "The gap in r²SCAN is typically 20 to 30% too narrow, by our tests."], "structure": {"cell": {"a": 8.748, "c": 22.494}, "sites": [["Mg", "6a", 0, 0, -0.001], ["Zr", "6a", 0, 0, 0.2116], ["S", "18b", 0.0112, 0.2922, 0.1026], ["O", "18b", 0.0264, 0.2077, 0.7625], ["O", "18b", 0.0325, 0.2071, 0.0507], ["O", "18b", 0.1548, 0.4639, 0.8232], ["O", "18b", 0.1613, 0.4651, 0.1124]], "relaxed_in": "r²SCAN", "starting_structure": "a calculated one from the Materials Project"}, "values": {"mean_charges_e": {"Mg": 1.81, "Zr": 2.82, "S": 4.16, "O": -1.43}, "charges_of_unlike_sites_e": {"O1": -1.39, "O2": -1.46, "O3": -1.41, "O4": -1.45}, "mean_basin_volumes_Å3": {"Mg": 4.6, "Zr": 10.2, "S": 3.4, "O": 16.6}}, "ground_state": {"method": "r²SCAN", "program": "our DFT code", "energy_above_hull_meV_per_atom": 0, "magnetic_order": "none"}, "notes_on_the_results": {"notes": ["The basins leave out 10% of the cell, where the density is under 0.001 electrons per bohr³."]}, "run_times": {"this_property": ["Our DFT code, r²SCAN single point with Bader charges (34 atoms, 108 k-points): 21 s on 16 vCPUs (AMD EPYC)."]}}